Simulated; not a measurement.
{"formula": "BiFeO3", "space_group": "R-3", "property": "magnetocrystalline anisotropy and orbital moments", "method": {"name": "r²SCAN with spin–orbit coupling, in the projected form, by second variation", "program": "dft", "known_error": "On insulators with first-row d³ or high-spin d⁵ ions in our tests, it missed the measured anisotropy by up to 0.35 meV per magnetic atom. On eight of those in the DFT code, second variation missed by up to 0.13 meV, which was half of that crystal's measured value, and gave the wrong sign for one with a tiny anisotropy. r²SCAN has no unique form for spins that can tilt. On 60 random magnets with small cells, in the DFT code but with older PAW data and coarser k-meshes, the spin–orbit part in its multicollinear form, which we trust less, differed from the projected form's by a median of 21%, and had the other sign for 6. In the projected form, second variation came within 10% of self-consistent runs for 56 of the 58 of those that had both."}, "notes": ["With so heavy an element, second variation can be a third off a self-consistent result.", "None of the insulators with first-row d³ or high-spin d⁵ ions that we set against measurement had a measured anisotropy over 0.3 meV per magnetic atom. Where the calculated one was larger, PBE and r²SCAN have differed by as much as a factor of two or three.", "The anisotropy is for 0 K, and includes the dipolar energy. We haven't tested the orbital moments against measurements.", "The remaining notes are on the crystal's structure and ground state.", "In our tests on oxides, the gap in r²SCAN with a U missed measured ones by 0.5 eV on average, and was about as often too wide as too narrow.", "r²SCAN+U can choose the wrong magnetic order, or give one to a crystal that really has none."], "caution": "The crystal's structure or ground state is in some doubt; see the notes after the results.", "values": {"anisotropy_constant_MJ_per_m3": 1.81, "anisotropy_energy_meV_per_magnetic_atom": 0.88, "easy_axis": "[−0.01 1 0.17]", "hard_axis": "[0.06 1 −0.39]", "direction_is_clear_of_the_known_error": true, "orbital_moments_μB": {"spins along [−0.01 1 0.17]": {"Fe": 0.019, "O": -0.007}, "spins along [1 0.49 0.01]": {"Fe": 0.014, "O": 0.0}}}, "structure": {"cell": {"a": 5.206, "c": 19.946}, "sites": [["Bi", "6c", 0, 0, 0.1047], ["Fe", "6c", 0, 0, 0.3337], ["O", "18f", 0.0007, 0.3541, 0.9444]], "relaxed_in": "r²SCAN+U (U = 2.5 eV on Fe)", "starting_structure": "a calculated one from the Open Quantum Materials Database"}, "ground_state": {"method": "r²SCAN+U", "program": "dft", "energy_above_hull_meV_per_atom": 72, "magnetic_order": "antiferromagnetic"}, "notes_on_the_results": {"notes": ["In the calculated order, spins are opposed in 1/3 of the Fe–Fe pairs at 3.01 Å. The real crystal's pattern can be another.", "Spin–orbit coupling is added to the collinear state by second variation. In r²SCAN the spin moments within atomic spheres are Fe ±3.92; O ±0.18 and 0.00 μB. This calculation leaves out the U, so its moments and gap differ from the ground state's. Without spin–orbit coupling, and on a rough k-mesh, the gap is about 1.4 eV.", "The easiest direction is [−0.01 1 0.17]. Spins along [1 0.49 0.01] cost 0.88 meV per magnetic atom more, and along [0.06 1 −0.39], the hardest, 1.27. The barrier between the first two is K = 1.81 MJ/m³. The order has less symmetry than the crystal, and this is for the domain whose spins are reversed by the shortest step along [110] and kept by that along b.", "In meV per magnetic atom, the energy along [1 0.49 0.01] less that along [−0.01 1 0.17] is made of +0.75 from spin–orbit coupling in second variation and +0.13 from the dipolar fields between the atoms (without a sample's shape). Half the change in each element's spin–orbit energy is Bi +0.77, Fe −0.07, O +0.02. That splits what two elements cause together equally between them, and would add up to the first part if second order were exact.", "Orbital moments are means over a site's atoms, projected on orthogonalised (Löwdin) atomic orbitals, in second variation, and positive where parallel to the atom's spin.", "The dipolar part is summed over the spin density of the run without spin–orbit coupling. It leaves out each atom's field on itself, taking an atom to be all the points that lie nearest to it.", "In its projected form, r²SCAN sees the spin density only along the direction that is being tested, so a tilt of the spins away from that direction has no exchange field.", "The finest k-mesh has 320 points, with a smearing of 0.05 eV. The directions are compared by their free energies at that smearing. The PAW data and the cutoff, of 594 eV, are the defaults of the DFT code.", "The remaining notes are on the crystal's structure and ground state.", "The crystal's relaxation moved far from the starting structure.", "Another structure of this formula, a measured one (COD 2102909) in space group R3c, lies 69 meV per atom below the crystal."]}, "run_times": {"this_property": ["r²SCAN single point (20 atoms, 40 k-points, spin-polarised): 26 s on 4 vCPUs (Intel Xeon).", "NumPy and SciPy, dipolar sum over the spin density: 8 s on 4 vCPUs (Intel Xeon).", "r²SCAN single point with force-theorem magnetic anisotropy, continued from the converged state, 2 runs (20 atoms, 40 k-points, spin-polarised): 95 s and 5.2 min (320-point k-mesh for the non-self-consistent bands) on 4 vCPUs (Intel Xeon).", "Together these used 29 vCPU-minutes."]}}